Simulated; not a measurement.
{"formula": "Hg5S4Cl2", "space_group": "Cm", "property": "relaxed structure and formation energy", "method": {"name": "r²SCAN+rVV10", "program": "dft"}, "notes": ["The values with spin–orbit coupling rest on a further run, with no atom moved. All the others leave it out.", "The hull is built from a list of measured and predicted phases of these elements, in the same method. Most of those were relaxed by a learned potential and then loosely by DFT, which in a few left the potential's cell as it was.", "A label such as Hg1 counts that element's sites, in the structure's order.", "Our list of phases has no other structure of this formula, so none was compared."], "caution": "Some of these results are doubtful; see the notes after them.", "structure": {"cell": {"a": 14.464, "b": 4.215, "c": 9.763, "beta": 102.09}, "sites": [["Hg", "2a", 0, 0, 0], ["Hg", "2a", 0.0156, 0, 0.6228], ["Hg", "2a", 0.2908, 0, 0.6926], ["Hg", "2a", 0.4146, 0, 0.3041], ["Hg", "2a", 0.6832, 0, 0.3284], ["S", "2a", 0.2668, 0, 0.4282], ["S", "2a", 0.5419, 0, 0.1319], ["S", "2a", 0.5537, 0, 0.5096], ["S", "2a", 0.8917, 0, 0.7671], ["Cl", "2a", 0.1698, 0, 0.8457], ["Cl", "2a", 0.8329, 0, 0.1525]], "relaxed_in": "r²SCAN+rVV10", "before_relaxation": {"source": "a calculated one from the Alexandria database", "space_group": "Cm", "cell": {"a": 15.266, "b": 4.258, "c": 10.268, "beta": 105.38}, "sites": [["Hg", "2a", 0, 0, 0], ["Hg", "2a", 0.0386, 0, 0.6233], ["Hg", "2a", 0.3165, 0, 0.6749], ["Hg", "2a", 0.4063, 0, 0.3013], ["Hg", "2a", 0.6745, 0, 0.3317], ["S", "2a", 0.2642, 0, 0.4168], ["S", "2a", 0.5361, 0, 0.1308], ["S", "2a", 0.549, 0, 0.4921], ["S", "2a", 0.9162, 0, 0.7539], ["Cl", "2a", 0.1975, 0, 0.8122], ["Cl", "2a", 0.835, 0, 0.1544]]}}, "values": {"formation_energy_eV_per_atom": -0.341, "energy_above_hull_meV_per_atom": 104, "cohesive_energy_eV_per_atom": 2.04, "band_gap_eV": 0.48, "gap_is_direct": true, "least_direct_gap_eV": 0.48, "density_g_per_cm3": 6.86, "volume_Å3_per_atom": 26.46, "magnetic_order": "none", "formation_energy_with_spin_orbit_eV_per_atom": -0.346, "band_gap_with_spin_orbit_eV": 0.45, "least_direct_gap_with_spin_orbit_eV": 0.45, "dimensions_of_bonding": 3, "is_polar": true, "nearest_neighbours_Å": {"Hg–S": 2.48, "Hg–Cl": 2.53}, "neighbours": {"Hg1": "3 S at 2.48 Å and 2 Cl at 3.09 and 3.14 Å [HgS₃ trigonal plane]", "Hg2": "3 S (2 at 2.49 and 1 at 2.50 Å) and 1 Cl at 2.77 Å [HgS₃Cl, with angles of 96, 98, 115 and 120°]", "Hg3": "1 Cl at 2.53 Å and 3 S (1 at 2.53 and 2 at 2.58 Å) [HgClS₃ tetrahedron, angles 104 to 130°]", "Hg4": "3 S (1 at 2.53, 1 at 2.67 and 1 at 2.74 Å) and 2 Cl at 2.70 Å [HgS₃Cl₂ trigonal bipyramid]", "Hg5": "4 S (1 at 2.49, 2 at 2.52 and 1 at 2.83 Å) and 1 Cl at 3.03 Å", "S1 and S2": "4 Hg at 2.48 to 2.74 Å", "S3": "4 Hg (2 at 2.49, 1 at 2.53 and 1 at 2.83 Å)", "S4": "4 Hg (1 at 2.48, 1 at 2.50 and 2 at 2.58 Å)", "Cl1": "3 Hg (1 at 2.53, 1 at 2.77 and 1 at 3.14 Å, the nearest two 95° apart)", "Cl2": "4 Hg (2 at 2.70, 1 at 3.03 and 1 at 3.09 Å, the nearest two 103° apart)"}, "shortest_distances_of_other_pairs_Å": {"Hg–Hg": 3.74}, "lowest_mixture_of_other_formulas": [{"formula": "Hg3S2Cl2", "space_group": "I2_13", "share_of_atoms": 0.636, "formation_energy_eV_per_atom": -0.562, "structure_is_from": "the Materials Project"}, {"formula": "HgS", "space_group": "P3_221", "share_of_atoms": 0.364, "formation_energy_eV_per_atom": -0.242, "structure_is_from": "the Materials Project"}], "energy_above_that_mixture_meV_per_atom": 104}, "notes_on_the_results": {"notes": ["DFT reaches this structure both by itself and after a learned potential has taken the relaxation's first steps. No distortion of lower symmetry was looked for, except any that an order of spins or orbitals brings, so the crystal may be unstable against one.", "With a gap as narrow as this crystal's, r²SCAN+rVV10 can put the wrong valley lowest, as it does in Ge.", "The crystal's relaxation moved far from the starting structure.", "Through its 3 to 4 S and 1 to 2 Cl, each Hg shares edges with 0 to 5 Hg, and corners with 5 to 11 Hg (Hg–S/Cl–Hg 95 to 174°).", "The formation energy is relative to solid Hg, orthorhombic S₈ and Cl₂ molecules.", "No moments survive from a start with parallel spins.", "The band gap is direct, at Γ.", "In r²SCAN+rVV10, a gap as narrow as this crystal's is often half the real one, or less."], "on_the_method": {"known_error": "On compounds with a large volume per atom in our tests, it missed measured formation enthalpies by 0.06 eV per atom and volumes by 1.7% on average. Its competing phases and elements may have used any of our builds. Put on one zero, their energies agreed within 0.13 meV per atom in nine of ten, but about one magnetic run in fifty ended in another state."}}, "run_times": {"relaxation_and_ground_state": ["The learned potential PET-MAD, first guess at the structure, which DFT may not use (11 atoms): 16 s on 4 vCPUs (AMD EPYC).", "r²SCAN+rVV10 single point, 3 runs (11 atoms): from 27 s (36 k-points, spin-polarised) to 75 s (48 k-points) on 4 vCPUs (Intel Xeon), summing to 2.5 min.", "r²SCAN+rVV10 single point, 3 runs (11 atoms): from 13 s to 17 s (both of those: 192 k-points) on 16 vCPUs (Intel Xeon), summing to 43 s.", "r²SCAN+rVV10 relaxation, 3 runs (11 atoms): from 6 s (36 k-points, 2 steps) to 18 s (60 k-points, 7 steps) on 16 vCPUs, summing to 31 s.", "r²SCAN+rVV10 single point with band energies (11 atoms, 96 k-points, bands at 156 k-points): 39 s on 16 vCPUs (Intel Xeon).", "r²SCAN+rVV10 single point with band energies (11 atoms, 96 k-points, bands at 6 k-points): 37 s on 4 vCPUs (Intel Xeon).", "r²SCAN+rVV10+SOC single point with band energies (11 atoms, 48 k-points, bands at 11 k-points): 23 s on 16 vCPUs (Intel Xeon).", "Together these used 50 vCPU-minutes."]}}